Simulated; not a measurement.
{"formula": "Ba2MnSi2O7", "space_group": "P-42_1m", "property": "phonon spectrum", "method": {"name": "harmonic phonons by finite displacements in r²SCAN+U", "program": "The DFT code for the forces and phonopy 4.13 for the interpolation, with our own scripts for the force constants and sums", "known_error": "In our tests of r²SCAN on magnetic insulators, mostly with a U, the highest optical frequency at Γ, without any longitudinal shift, was typically 1% from the measured one and at worst 35% (17 crystals), and the entropy, which lacks the spins' part, up to 22% too low (4)."}, "notes": ["The force constants are from frozen waves at 6 distinct wavevectors, on a superlattice that is at least 10 Å across.", "The LO–TO splitting is from Born charges and ε∞ found by perturbation theory with PBEsol+U, on the crystal as relaxed in PBEsol+U, with a U of 3.9 eV on Mn, so the longitudinal modes and the highest frequency are less sure than the rest.", "The optical frequencies at Γ are without the shift of the longitudinal modes.", "The sums over the modes are given whether or not the crystal survives to each temperature, and leave out anharmonicity, thermal expansion and the spins' part.", "An instability between the calculated wavevectors could be missed, as could a weak one to a uniform strain.", "The Debye temperature is that of a Debye spectrum with the same mean frequency, and can lie far from the usual one, which rests on the sound waves.", "The dispersion's lines are in the reciprocal axes of the conventional cell, and run from Γ up to the wave that doubles the primitive cell. A point with * is interpolated, which is least sure for the lowest branches, and can make a real mode imaginary. At ζ = 0 the longitudinal modes have their shift for that direction.", "The remaining notes are on the crystal's structure and ground state.", "In our tests on oxides of divalent Mn or Ni, the gap in r²SCAN with a U was mostly too narrow, by up to 1.8 eV.", "r²SCAN+U can choose the wrong magnetic order, or give one to a crystal that really has none."], "values": {"has_imaginary_modes": false, "highest_frequency_cm-1": 1045, "optical_frequencies_at_gamma_cm-1": [60, 77, 77, 88, 99, 101, 101, 115, 117, 117, 120, 131, 131, 132, 137, 143, 153, 170, 170, 181, 181, 185, 185, 185, 192, 215, 237, 244, 258, 258, 258, 294, 307, 307, 316, 316, 346, 379, 407, 407, 422, 437, 441, 446, 449, 463, 463, 514, 514, 538, 538, 558, 565, 629, 645, 817, 817, 881, 886, 888, 888, 889, 954, 959, 959, 973, 979, 989, 989], "highest_longitudinal_frequency_at_gamma_cm-1": 1041, "frequencies_at_zone_boundary_cm-1": {"X": [53, 53, 56, 56, 82, 82, 86, 86, 93, 93, 111, 111, 124, 124, 131, 131, 139, 139, 150, 150, 166, 166, 175, 175, 196, 196, 210, 210, 231, 231, 236, 236, 258, 258, 308, 308, 310, 310, 324, 324, 395, 395, 425, 425, 440, 440, 450, 450, 489, 489, 510, 510, 532, 532, 566, 566, 638, 638, 824, 824, 884, 884, 887, 887, 934, 934, 970, 970, 976, 976, 999, 999], "M": [58, 58, 72, 72, 73, 73, 80, 80, 98, 98, 119, 119, 119, 119, 120, 120, 143, 143, 154, 154, 167, 167, 173, 173, 203, 203, 208, 208, 217, 217, 244, 244, 257, 257, 292, 292, 309, 309, 347, 347, 407, 407, 411, 411, 450, 450, 450, 450, 463, 463, 514, 514, 532, 532, 567, 567, 641, 641, 826, 826, 883, 883, 886, 886, 929, 929, 973, 973, 975, 975, 999, 999], "Z": [63, 63, 65, 76, 81, 82, 82, 95, 95, 102, 102, 105, 114, 116, 128, 128, 129, 134, 135, 135, 136, 138, 167, 167, 190, 190, 204, 211, 221, 228, 235, 259, 259, 259, 306, 306, 320, 323, 335, 335, 381, 417, 417, 423, 438, 438, 448, 464, 464, 466, 501, 501, 529, 529, 567, 574, 636, 637, 817, 817, 884, 887, 887, 887, 889, 942, 973, 973, 986, 986, 989, 1045], "A": [67, 67, 78, 78, 80, 80, 90, 90, 94, 94, 111, 111, 116, 116, 117, 117, 132, 132, 146, 146, 162, 162, 173, 173, 175, 175, 216, 216, 217, 217, 237, 237, 255, 255, 291, 291, 328, 328, 330, 330, 410, 410, 424, 424, 449, 449, 449, 449, 465, 465, 492, 492, 532, 532, 567, 567, 637, 637, 827, 827, 882, 882, 883, 883, 922, 922, 982, 982, 990, 990, 1004, 1004], "R": [67, 67, 71, 71, 78, 78, 93, 93, 97, 97, 111, 111, 116, 116, 118, 118, 133, 133, 135, 135, 158, 158, 173, 173, 183, 183, 210, 210, 222, 222, 231, 231, 256, 256, 307, 307, 318, 318, 334, 334, 403, 403, 431, 431, 442, 442, 449, 449, 468, 468, 495, 495, 530, 530, 569, 569, 636, 636, 821, 821, 881, 881, 888, 888, 919, 919, 979, 979, 984, 984, 1014, 1014]}, "dispersion_cm-1": {"(ζ, 0, 0)": {"ζ = 0": [0, 0, 0, 60, 77, 78, 88, 99, 101, 101, 115, 117, 120, 125, 131, 132, 135, 137, 143, 153, 170, 181, 181, 182, 185, 185, 192, 203, 215, 237, 244, 257, 258, 270, 294, 307, 309, 316, 325, 346, 379, 407, 422, 423, 437, 441, 446, 449, 463, 499, 514, 514, 538, 538, 558, 565, 629, 645, 817, 829, 881, 885, 888, 889, 924, 954, 959, 968, 973, 979, 989, 1005], "ζ = 1/4*": [29, 30, 51, 62, 74, 81, 83, 91, 97, 103, 115, 116, 120, 123, 129, 131, 134, 141, 143, 154, 170, 171, 178, 179, 190, 193, 198, 203, 224, 238, 242, 248, 249, 271, 304, 307, 309, 314, 316, 340, 385, 403, 423, 424, 440, 441, 447, 449, 471, 500, 509, 514, 534, 535, 561, 566, 632, 643, 819, 828, 882, 885, 888, 888, 928, 943, 968, 968, 973, 979, 993, 1003], "ζ = 1/2": [53, 53, 56, 56, 82, 82, 86, 86, 93, 93, 111, 111, 124, 124, 131, 131, 139, 139, 150, 150, 166, 166, 175, 175, 196, 196, 210, 210, 231, 231, 236, 236, 258, 258, 308, 308, 310, 310, 324, 324, 395, 395, 425, 425, 440, 440, 450, 450, 489, 489, 510, 510, 532, 532, 566, 566, 638, 638, 824, 824, 884, 884, 887, 887, 934, 934, 970, 970, 976, 976, 999, 999]}, "(ζ, ζ, 0)": {"ζ = 0": [0, 0, 0, 60, 77, 78, 88, 99, 101, 101, 115, 117, 120, 125, 131, 132, 135, 137, 143, 153, 170, 181, 181, 182, 185, 185, 192, 203, 215, 237, 244, 257, 258, 270, 294, 307, 309, 316, 325, 346, 379, 407, 422, 423, 437, 441, 446, 449, 463, 499, 514, 514, 538, 538, 558, 565, 629, 645, 817, 829, 881, 885, 888, 889, 924, 954, 959, 968, 973, 979, 989, 1005], "ζ = 1/4*": [36, 42, 64, 68, 77, 80, 81, 87, 96, 103, 111, 116, 118, 123, 124, 125, 142, 143, 149, 154, 165, 172, 175, 178, 193, 194, 198, 211, 226, 228, 238, 246, 256, 263, 303, 306, 310, 311, 320, 346, 389, 407, 417, 424, 442, 444, 445, 449, 465, 493, 509, 515, 532, 534, 564, 567, 635, 643, 821, 828, 882, 886, 886, 887, 928, 938, 970, 971, 973, 978, 994, 1002], "ζ = 1/2": [58, 58, 72, 72, 73, 73, 80, 80, 98, 98, 119, 119, 119, 119, 120, 120, 143, 143, 154, 154, 167, 167, 173, 173, 203, 203, 208, 208, 217, 217, 244, 244, 257, 257, 292, 292, 309, 309, 347, 347, 407, 407, 411, 411, 450, 450, 450, 450, 463, 463, 514, 514, 532, 532, 567, 567, 641, 641, 826, 826, 883, 883, 886, 886, 929, 929, 973, 973, 975, 975, 999, 999]}, "(0, 0, ζ)": {"ζ = 0": [0, 0, 0, 60, 77, 77, 88, 99, 101, 101, 115, 117, 117, 120, 131, 131, 137, 139, 143, 154, 170, 170, 181, 181, 185, 185, 185, 215, 237, 243, 255, 257, 258, 258, 294, 307, 307, 316, 316, 346, 379, 407, 407, 422, 437, 446, 446, 449, 463, 463, 514, 514, 538, 538, 565, 580, 629, 647, 817, 817, 881, 886, 888, 888, 889, 954, 959, 959, 979, 989, 989, 1041], "ζ = 1/4*": [44, 44, 62, 78, 78, 80, 85, 86, 98, 98, 114, 114, 116, 124, 127, 128, 128, 131, 138, 145, 152, 152, 172, 172, 188, 188, 198, 208, 232, 240, 242, 259, 259, 259, 304, 307, 307, 327, 327, 338, 380, 411, 411, 423, 437, 441, 447, 458, 464, 464, 508, 508, 532, 532, 566, 578, 631, 643, 817, 817, 884, 885, 887, 887, 889, 948, 966, 966, 985, 988, 988, 1043], "ζ = 1/2": [63, 63, 65, 76, 81, 82, 82, 95, 95, 102, 102, 105, 114, 116, 128, 128, 129, 134, 135, 135, 136, 138, 167, 167, 190, 190, 204, 211, 221, 228, 235, 259, 259, 259, 306, 306, 320, 323, 335, 335, 381, 417, 417, 423, 438, 438, 448, 464, 464, 466, 501, 501, 529, 529, 567, 574, 636, 637, 817, 817, 884, 887, 887, 887, 889, 942, 973, 973, 986, 986, 989, 1045]}}, "density_of_states": {"bin_width_cm-1": 100, "percent_of_modes": [13, 23, 12, 9, 14, 7, 3, 0, 8, 9, 2]}, "mean_frequency_cm-1": 398, "mean_frequency_by_element_cm-1": {"Ba": 102, "Mn": 202, "Si": 581, "O": 459}, "debye_temperature_of_the_mean_frequency_K": 764, "widest_gap_cm-1": 170, "branch_groups": [{"branches": 34, "range_cm-1": [0, 271], "kinetic_energy_percent": {"O": 41, "Ba": 35, "Mn": 15}}, {"branches": 6, "range_cm-1": [291, 347], "kinetic_energy_percent": {"O": 82, "Si": 10}}, {"branches": 12, "range_cm-1": [379, 515], "kinetic_energy_percent": {"O": 79, "Si": 16}}, {"branches": 2, "range_cm-1": [529, 538], "kinetic_energy_percent": {"O": 81, "Si": 16}}, {"branches": 2, "range_cm-1": [558, 580], "kinetic_energy_percent": {"O": 78, "Si": 20}}, {"branches": 2, "range_cm-1": [629, 647], "kinetic_energy_percent": {"Si": 55, "O": 45}}, {"branches": 2, "range_cm-1": [817, 829], "kinetic_energy_percent": {"O": 86, "Si": 14}}, {"branches": 12, "range_cm-1": [881, 1045], "kinetic_energy_percent": {"O": 64, "Si": 36}}], "zero_point_energy_meV_per_atom": 74.1, "vibrational_free_energy_meV_per_atom": {"50 K": 74, "100 K": 72, "200 K": 60, "298 K": 42, "600 K": -49, "1000 K": -223}, "vibrational_entropy_J_per_K_mol_atoms": {"50 K": 2.0, "100 K": 6.5, "200 K": 14.7, "298 K": 21.2, "600 K": 35.6, "1000 K": 47.5}, "isochoric_heat_capacity_J_per_K_mol_atoms": {"50 K": 4.1, "100 K": 9.0, "200 K": 14.7, "298 K": 18.1, "600 K": 22.4, "1000 K": 23.9}, "isochoric_specific_heat_at_298_K_J_per_g_K": 0.436, "mean_on_site_force_constant_N_per_m": {"Ba": 104, "Mn": 173, "Si": 726, "O": 274}, "rms_displacement_along_one_axis_at_298_K_Å": {"Ba": 0.089, "Mn": 0.087, "Si": 0.075, "O": 0.1}, "rms_displacement_along_one_axis_at_0_K_Å": {"Ba": 0.037, "Mn": 0.045, "Si": 0.043, "O": 0.061}, "rms_displacement_by_axis_at_298_K_Å": {"Ba": {"c": 0.088, "perpendicular to c": 0.089}, "Mn": {"c": 0.102, "perpendicular to c": 0.079}, "Si": {"c": 0.072, "perpendicular to c": 0.076}, "O": {"c": 0.093, "perpendicular to c": 0.103}}}, "structure": {"cell": {"a": 8.354, "c": 5.385}, "sites": [["Ba", "4e", 0.1655, 0.6655, 0.4902], ["Mn", "2a", 0, 0, 0], ["Si", "4e", 0.3652, 0.8652, 0.047], ["O", "2c", 0, 0.5, 0.86], ["O", "4e", 0.3603, 0.8603, 0.7492], ["O", "8f", 0.0768, 0.2006, 0.8158]], "relaxed_in": "r²SCAN+U (U = 1.7 eV on Mn)", "starting_structure": "a calculated one from the Open Quantum Materials Database"}, "ground_state": {"method": "r²SCAN+U", "program": "dft", "energy_above_hull_meV_per_atom": 0, "magnetic_order": "antiferromagnetic"}, "notes_on_the_results": {"notes": ["The zone's boundary is listed only where a wave doubles the cell. The softest mode there has 68% of its kinetic energy on Ba and 17% on O, and moves the atoms mostly perpendicular to c. Ba moves furthest.", "The forces are those of its calculated antiferromagnetic order at 0 K."]}, "run_times": {"this_property": ["r²SCAN+U single point, 93 runs (spin-polarised): from 14 s (24 atoms, 64 k-points) to 74 s (48 atoms, 32 k-points) on 16 vCPUs, summing to 70 min.", "PBEsol+U single point (24 atoms, 24 k-points, spin-polarised): 20 s on 4 vCPUs (AMD EPYC).", "PBEsol+U single point (24 atoms, 175 k-points, spin-polarised): 18 s on 16 vCPUs (AMD EPYC).", "PBEsol+U relaxation (24 atoms, 24 k-points, spin-polarised, 6 steps): 14 s on 16 vCPUs (AMD EPYC).", "PBEsol+U single point with band energies, 2 runs (24 atoms, 175 k-points, spin-polarised): 21 s (bands at 6 k-points) and 32 s (bands at 43 k-points) on 16 vCPUs (AMD EPYC).", "PBEsol+U DFPT permittivity and Born charges with their ground state (24 atoms, 24 k-points, further k-points of its own for the field's response, spin-polarised): 29 s on 16 vCPUs (AMD EPYC).", "phonopy, phonon spectrum and thermal properties from given force constants (24 atoms): 3 s on 4 vCPUs (AMD EPYC).", "phonopy, phonon density of states from given force constants (24 atoms): 2 s on 4 vCPUs (AMD EPYC).", "phonopy, phonon dispersion from given force constants (24 atoms): 2 s on 4 vCPUs (AMD EPYC).", "Together these used 19 vCPU-hours."]}}